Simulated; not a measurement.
{"formula": "Sr2UNpN6", "space_group": "C2/m", "property": "electric field gradients and quadrupole couplings", "method": {"name": "r²SCAN", "program": "dft", "known_error": "In our tests on 74 crystals, 83 quadrupole couplings of various elements lay typically 10% from the measured ones, and within 25% four times in five, though small ones can be far off."}, "notes": ["The gradients are for atoms at rest. Vzz is the tensor's principal value of largest size. A coupling is the size of eQVzz/h, for the isotope's tabulated quadrupole moment Q (Stone, IAEA, INDC(NDS)-0833, 2021). A site's number counts its element's sites in the structure's order.", "Spin–orbit coupling is left out, which can move the gradients at and beside U and Np. In our tests it moved some heavy elements' by next to nothing, and Bi's in Bi₂Se₃ by over half.", "The remaining notes are on the crystal's structure and ground state.", "In our tests against measurement, r²SCAN bound U₂N₃ too strongly, by 0.12 to 0.15 eV per atom, though it had UN's formation energy right.", "DFT can miss strong correlation in the 5f bands of uranium and neptunium, so the real states at the Fermi level may be quite different."], "caution": "Some of these results are doubtful; see the notes after them.", "structure": {"cell": {"a": 10.24, "b": 5.949, "c": 6, "beta": 124.78}, "sites": [["Sr", "4i", 0.2515, 0, 0.7547], ["U", "2a", 0, 0, 0], ["Np", "2d", 0, 0.5, 0.5], ["N", "4i", 0.2745, 0, 0.3281], ["N", "8j", 0.0285, 0.2435, 0.7857]], "relaxed_in": "r²SCAN", "starting_structure": "a calculated one from the Alexandria database"}, "values": {"sites": {"Sr": {"Vzz_1e21_V_per_m2": -2.17, "asymmetry": 0.12, "isotope": "87Sr", "quadrupole_coupling_size_MHz": 16.0, "highest_NQR_line_MHz": 2.67}, "U": {"Vzz_1e21_V_per_m2": null}, "Np": {"Vzz_1e21_V_per_m2": null}, "N1": {"Vzz_1e21_V_per_m2": -0.41, "asymmetry": 0.82, "Vzz_axis": "at 44° to its shortest bond (to Np)", "isotope": "14N", "quadrupole_coupling_size_MHz": 0.202, "highest_NQR_line_MHz": 0.193}, "N2": {"Vzz_1e21_V_per_m2": 1.33, "asymmetry": 0.26, "Vzz_axis": "at 87° to its shortest bond (to U)", "isotope": "14N", "quadrupole_coupling_size_MHz": 0.657, "highest_NQR_line_MHz": 0.535}}}, "ground_state": {"method": "r²SCAN", "program": "dft", "energy_above_hull_meV_per_atom": 77, "magnetic_order": "none"}, "notes_on_the_results": {"notes": ["In 10²¹ V/m², Vzz comes out as −28.1 (asymmetry 0.08) at U and +70.7 (asymmetry 0.07) at Np. That isn't given as a value, since the f shell may be partly filled, and this calculation can't be relied on for which of its orbitals are filled.", "By Löwdin's projections, N1's p orbital along the axis of Vzz holds 1.26 electrons, and the two across it 1.29 each on average; N2's p orbital along the axis of Vzz holds 1.29 electrons, and the two across it 1.28 each on average. These counts move charge from anions to cations, so they compare only between sites with like neighbours, and to about 0.03 electron. In our tests an imbalance of under 0.2 electron followed the gradient poorly.", "At Sr, a coarser mesh of k-points may change the gradient by up to a quarter, or by 0.04 × 10²¹ V/m² where it is small.", "Where the asymmetry is near 1, Vzz's sign and axis say little.", "The remaining notes are on the crystal's structure and ground state.", "The crystal's relaxation began in space group P2_1/c with 20 atoms in the primitive cell, and ended within 0.03 Å of the higher symmetry of space group C2/m.", "Started from a learned potential's guess instead, DFT relaxes the crystal into another form, with space group P2_1/c and 15.23 Å³ per atom, which is 4 meV per atom lower.", "Spin–orbit coupling takes the ground state's density of states at the Fermi level from 0.47 to 0.36 per eV per atom."]}, "run_times": {"this_property": ["r²SCAN single point with electric field gradients, 2 runs (10 atoms): 61 s (11×11×11 k-mesh) and 2.4 min (14×14×14 k-mesh) on 16 vCPUs (Intel Xeon).", "r²SCAN single point (10 atoms, 576 k-points): 10 s on 16 vCPUs (AMD EPYC).", "Together these used 57 vCPU-minutes."]}}